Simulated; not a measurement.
{"subject": "Segregation of C as an interstitial to the coincidence interface of tetragonal MoSi2(110) with N-terminated wurtzite AlN(000-1)", "series": ["Guests as interstitials at the coincidence interface of tetragonal MoSi2(110) with N-terminated wurtzite AlN(000-1), in which the guest changes", "C as an interstitial at the interfaces of MoSi2 (C11b), in which the other material or the faces that meet changes"], "method": "Plane-wave PAW r²SCAN, at a cutoff of 510 eV, with no spin–orbit coupling, zero-point energy or entropy. The periodic cell has 153 sites and one guest for every 0.71 nm² of the interface, 9.0 Å from its images. Its size is fixed, and its second interface, whose atoms are held, is 15.7 Å away across the MoSi2. The learned potential PET-MAD proposed forms at the interface from 66 starts. r²SCAN relaxed 9 of those forms, mostly the likeliest to be lowest. The perfect crystal, in a cell of 81 sites, was searched likewise. Throughout, the perfect crystal included, the guest is an added atom. It may prefer another sort of site, which isn't compared here. A guest beside a vacancy wasn't tried, and a large one may lie lower there. Nor was it tried on the sites of the AlN or inside that, where it may lie lower. Relaxations ran to 0.015 eV/Å, looser than the program's default, on 6 k-points with a Gaussian smearing of 0.25 eV. Each energy is a single point on 30 k-points, at a smearing of 0.15 eV, with a search for lower electronic states, extrapolated to no smearing. In those the program solves a few k-points and interpolates to the rest, which isn't its default, and the search's trials take a coarser mesh. The other cells' meshes are about as dense. The other methods are such single points on r²SCAN's lowest structures, scaled to their own volume of MoSi2: PBEsol (480 eV, lengths × 0.9978) and RPBE (480 eV, lengths × 1.0101). Neighbours are an element's atoms up to 1.25 times as far as its nearest. A segregation energy is a form's energy less that of the guest's lowest form in the perfect crystal, so a negative one means that the interface binds it. The perfect crystal's two low forms were also relaxed in r²SCAN in a cell of 432 sites, where that method puts the other one lower. That changes its lowest energy by -0.12 eV in r²SCAN, -0.04 eV in PBEsol and -0.03 eV in RPBE, and the segregation energies count from there. Whether the guest would dissolve or precipitate isn't tested.", "known_errors": "In our tests on 6 cases at interfaces, twice the area moved the lowest segregation energy by 0.04 eV on average (8% of the mean size, and at most 0.11 eV), and the change in the work of separation by 0.07 eV on average (8% of the mean size, and at most 0.18 eV). Harder searches on other potentials found a form over 0.05 eV lower, in the bulk or at the interface, in none of 20 random cases, and on the faces in 4 of 20. None of those tests had a compound wire or SiO2. An added guest in a conducting compound has many forms. In MoSi2 and WSi2 a defect's energy can converge slowly with the cell's size. So a weak binding's sign may differ at a lower coverage. ", "lab_check": "Too few measurements could be compared to pass or fail our segregation energies at interfaces. Against the only one, a loosely measured enthalpy at Al's interface with Al₂O₃, r²SCAN bound the guest too weakly, by 57% of the measured size.", "clean_interface": {"method": "r²SCAN", "surface_cells_of_wire_and_partner": [4, 9], "angle_between_their_shortest_lattice_vectors_deg": 0.1, "wire_strain_percent": 0, "partner_principal_strains_percent": [-2.8, -3.1], "wire_thickness_A": 15.7, "partner_thickness_A": 10.5, "wire_atoms_in_a_full_layer": 12, "wire_atoms_added_at_the_interface": 9, "wires_outer_layers": [{"atoms": 9, "spacing_from_the_partners_first_layer_A": 1.87}], "pairs_across_the_interface": {"Mo-Al": {"shortest_A": 3.15, "within_3.3_A": {"pairs_per_nm2": 9.9, "mean_A": 3.2}}, "Mo-N": {"shortest_A": 2.15, "within_2.7_A": {"pairs_per_nm2": 4.2, "mean_A": 2.19}}, "Si-Al": {"shortest_A": 2.7, "within_2.78_A": {"pairs_per_nm2": 2.8, "mean_A": 2.71}}, "Si-N": {"shortest_A": 1.78, "within_2.18_A": {"pairs_per_nm2": 8.5, "mean_A": 1.81}}}, "work_of_separation_J_m2": 4.96, "parted_face": "The faces keep the interface's own arrangement or number of atoms, so they aren't both perfect.", "work_of_adhesion_against_a_perfect_face_J_m2": 3.94, "work_of_parting_one_layer_within_the_wire_J_m2": 3.26, "found_by": "learned potentials' searches over translations and the number of the wire's formula units, with the lowest forms relaxed in r²SCAN. The orientation and termination were chosen, and the interface was kept sharp."}, "in_the_perfect_crystal": [{"form": "interstitial", "r²SCAN": {"nearest_site_of_the_clean_cell_A": 1.62, "guest_to_neighbours_A": {"Si": [1.84, 1.84, 1.95], "Mo": [2.03, 2.19]}, "guest_Voronoi_volume_A3": 8.4, "largest_move_of_the_host_A": 0.23, "guest_Bader_charge_e": -2.57}}, {"form": "interstitial", "r²SCAN": {"nearest_site_of_the_clean_cell_A": 1.29, "guest_to_neighbours_A": {"Si": [1.7, 1.7], "Mo": [2.23, 2.23, 2.3, 2.3]}, "guest_Voronoi_volume_A3": 8.8, "largest_move_of_the_host_A": 0.42, "guest_Bader_charge_e": -2.6, "above_the_lowest_eV": 0.05}}], "at_the_interface": [{"form": "interstitial, 1.8 Å from the plane", "such_places_per_nm2": 1.41, "r²SCAN": {"nearest_site_of_the_clean_cell_A": 1.77, "guest_to_neighbours_A": {"Si": [2.01, 2.01, 2.05, 2.09], "Mo": [2.57, 2.61]}, "guest_Voronoi_volume_A3": 12.0, "largest_move_of_the_host_A": 0.36, "guest_Bader_charge_e": -2.37, "segregation_energy_eV": -3.57}}, {"form": "interstitial, 1.5 Å from the plane", "such_places_per_nm2": 1.41, "r²SCAN": {"nearest_site_of_the_clean_cell_A": 1.46, "guest_to_neighbours_A": {"Si": [1.78, 1.88, 1.93], "Mo": [2.32, 2.41]}, "guest_Voronoi_volume_A3": 10.9, "largest_move_of_the_host_A": 0.35, "guest_Bader_charge_e": -2.54, "segregation_energy_eV": -3.5}}, {"form": "interstitial, 1.7 Å from the plane", "such_places_per_nm2": 1.41, "r²SCAN": {"nearest_site_of_the_clean_cell_A": 1.91, "guest_to_neighbours_A": {"Si": [1.9, 1.95, 1.97, 2.0], "Mo": [2.43]}, "guest_Voronoi_volume_A3": 11.1, "largest_move_of_the_host_A": 0.66, "guest_Bader_charge_e": -2.63, "segregation_energy_eV": -3.48}}, {"form": "interstitial, 1.5 Å from the plane", "such_places_per_nm2": 1.41, "r²SCAN": {"nearest_site_of_the_clean_cell_A": 1.5, "guest_to_neighbours_A": {"Si": [1.78, 1.88, 1.94], "Mo": [2.32, 2.41]}, "guest_Voronoi_volume_A3": 11.0, "largest_move_of_the_host_A": 0.31, "guest_Bader_charge_e": -2.53, "segregation_energy_eV": -3.38}}, {"form": "interstitial, 3.4 Å from the plane", "such_places_per_nm2": 1.41, "r²SCAN": {"nearest_site_of_the_clean_cell_A": 1.38, "guest_to_neighbours_A": {"Si": [1.86, 1.87], "Mo": [2.12, 2.16, 2.16]}, "guest_Voronoi_volume_A3": 10.4, "largest_move_of_the_host_A": 0.64, "guest_Bader_charge_e": -2.17, "segregation_energy_eV": -3.27}}, {"form": "interstitial, 1.4 Å from the plane", "such_places_per_nm2": 1.41, "r²SCAN": {"nearest_site_of_the_clean_cell_A": 1.8, "guest_to_neighbours_A": {"Si": [1.88, 1.94, 1.95, 1.98]}, "guest_Voronoi_volume_A3": 10.5, "largest_move_of_the_host_A": 0.58, "guest_Bader_charge_e": -2.68, "segregation_energy_eV": -3.24}}], "lowest_form": {"segregation_energy_eV": {"r²SCAN": -3.57, "PBEsol": -3.33, "RPBE": -3.15}, "agreement": "The methods agree on the sign. In r²SCAN, PBEsol and RPBE the interface binds the guest. They span 0.42 eV, or 12% of the largest."}, "cohesion": {"method": "The cell is parted between its two materials by 13 Å of vacuum, with a dipole correction, and relaxed. The change in the work of separation is the guest's energy on the faces less that in its lowest form at the interface (Rice and Wang's measure), so a positive one strengthens it and a negative one embrittles it. This is ideal brittle parting, with no plasticity, and it matters only as far as the guest gathers there. r²SCAN relaxed 9 of the potential's forms on the faces. The two materials stay joined at the cell's second interface.", "lab_check": "This sort missed its lab check, of the sign of a guest's effect on adhesion. With the guest in the lowest form that counted on either face, r²SCAN (in some cases r²SCAN+rVV10) had the right sign in 12 of 13 cases where it lowers a measured adhesion, and in 6 of 11 where it raises one (3 of 11 before we found values on oxides' faces unsound, and stopped counting them). With the guest kept on the wire's face those were 9 of 13 and 9 of 11. Most of the measurements are loose, and a bare face can be far more reactive than a real one.", "doubts": ["Some of these results are doubtful; see the notes after them."], "with_the_guest_on_the_face_of_the_wire": {"form": "added, 0.2 Å beneath the outermost plane of the face of MoSi2", "r²SCAN": {"guest_to_neighbours_A": {"Si": [1.85], "Mo": [1.95, 2.13, 2.2]}, "largest_move_of_the_host_A": 0.8, "guest_Bader_charge_e": -1.67, "change_in_work_function_eV": -0.09, "segregation_energy_eV": -5.19}, "change_in_work_of_separation_eV_per_guest": {"r²SCAN": -1.62, "PBEsol": -1.43, "RPBE": -1.63}, "at_this_coverage": {"r²SCAN": {"J_m2": -0.37, "percent_of_the_clean_work": -7.4}}, "agreement": "The methods agree on the sign. In r²SCAN, PBEsol and RPBE it lowers the work of this parting, which isn't the easiest. They span 0.20 eV, or 12% of the largest."}, "with_the_guest_on_the_face_of_the_other_material": {"form": "added, 0.2 Å beyond the outermost plane of the face of AlN", "r²SCAN": {"guest_to_neighbours_A": {"N": [1.37, 1.41, 1.41]}, "largest_move_of_the_host_A": 0.51, "guest_Bader_charge_e": 1.18, "change_in_work_function_eV": 0.07, "segregation_energy_eV": -5.98}, "change_in_work_of_separation_eV_per_guest": {"r²SCAN": -2.41, "PBEsol": -3.71, "RPBE": -2.97}, "at_this_coverage": {"r²SCAN": {"J_m2": -0.55, "percent_of_the_clean_work": -11.0}}, "agreement": "The methods agree on the sign. In r²SCAN, PBEsol and RPBE it lowers the work of separation of the interface. They span 1.30 eV, or 35% of the largest."}, "notes_on_the_results": {"doubts": ["Relaxed again without the guest, the host of the form on the MoSi2 ends in another form, 0.43 eV below the clean parted cell in r²SCAN. The guest's energies there count from that host. If it takes that form only once the guest has gone, they're too high by as much.", "In r²SCAN, PBEsol and RPBE, on the faces, the cell without the guest is magnetic, and the guest can change its moments.", "The clean MoSi2 parts more easily within itself, so this isn't where the joint would break, and its own atoms may also gain by staying on the other face.", "So its faces are metastable, and the value of a guest that disturbs them is unsure by up to about 1.1 eV."]}}, "structure": {"about": "The lowest form at the interface, relaxed in r²SCAN, in Å, from the guest outwards. The interface is normal to z.", "cell": [[9.035, 0.0, 0.0], [4.496, 7.837, 0.0], [1.153, 0.649, 26.192]], "atoms": "C 0.00 0.00 0.00; Si 1.72 -0.28 0.99; Si -1.74 0.30 0.96; Si 1.13 0.72 -1.55; Si -1.18 -0.71 -1.56; Mo 0.98 -1.89 -1.45; Mo -1.04 1.90 -1.45; N -1.50 0.01 2.70; N 1.46 -0.01 2.73; Si 0.61 -3.04 0.91; Si -0.60 3.06 0.88; Al -0.01 0.92 3.32; Si 3.29 -0.64 -1.42; Si -3.34 0.65 -1.42; N -0.05 2.64 2.59; Si 1.15 3.26 -1.33; Mo -0.03 0.01 -3.70; N 0.02 -2.64 2.61; Si -1.20 -3.25 -1.35; Mo 3.03 -2.40 0.62; Mo -3.06 2.42 0.61; Al -1.47 -1.75 3.26; Al 1.51 -1.76 3.38; Mo 3.37 2.00 -1.45; Mo -3.42 -1.99 -1.46; Si 3.47 2.26 0.98; Si -3.49 -2.29 0.96; Si -0.03 -2.60 -3.68; Si -0.02 2.61 -3.68; Si 2.23 -1.31 -3.70; Si -2.28 1.32 -3.70; Mo 4.49 0.00 0.71; Si 2.26 1.33 -3.73; Si -2.31 -1.32 -3.73; Al 3.00 0.85 3.37; Al -3.03 0.87 3.40; N 2.98 2.60 2.66; N -3.00 -2.61 2.63; N 3.01 -2.61 2.83; Al 1.47 3.48 3.26; Al -1.55 3.50 3.38; N -0.01 0.89 5.19; N 4.51 0.00 2.86; N -1.50 -1.75 5.15; N 1.49 -1.73 5.24; Mo -4.55 0.01 -3.65; Mo -2.27 -3.91 -3.70; Al -4.54 -1.74 3.39; Al -1.50 -0.01 5.84; Al 1.48 0.01 5.89; N 2.98 0.88 5.24; Si 1.09 0.65 -5.97; Si -1.14 -0.64 -5.97; N -3.01 0.86 5.27; Mo 1.11 -1.96 -5.94; Mo -1.16 1.97 -5.93; Si 4.46 2.62 -3.70; N 1.48 3.48 5.15; Si -4.52 -2.61 -3.70; Al -0.01 -2.61 5.87; Al -0.01 2.62 5.87; N -1.51 3.49 5.25; Al 4.51 3.46 3.34; Si 5.55 3.40 -1.56; Si -5.61 -3.38 -1.57; Si 3.37 -0.64 -5.96; Si 1.11 3.28 -5.95; Si -1.16 -3.27 -5.95; Si -3.43 0.65 -5.96; Al 2.98 2.62 5.86; Al -3.01 -2.62 5.85; Mo 3.36 1.96 -5.95; Al 3.01 -2.61 5.89; Mo -3.42 -1.95 -5.95; N 6.01 2.59 2.82; N -4.51 -1.75 5.26; Al 4.50 0.00 5.87; N 4.48 3.49 5.22; N -1.50 0.00 7.71; N 1.49 0.00 7.77; N 0.00 -2.61 7.73; N -0.01 2.61 7.74; Mo -0.03 0.01 -8.18; Al -0.02 0.88 8.40; Si -0.04 2.61 -8.20; Si -2.28 1.32 -8.20; Si 2.22 -1.31 -8.22; Si 2.24 1.32 -8.22; Si -0.01 -2.60 -8.22; Si -2.30 -1.31 -8.22; Mo -6.79 -3.91 -3.70; Al -1.51 -1.74 8.36; N 2.98 2.62 7.74; N -3.01 -2.62 7.73; N 3.00 -2.61 7.78; Al 1.49 -1.74 8.44; Al 6.01 2.62 5.85; Si 5.62 3.28 -5.97; Si -5.67 -3.26 -5.97; Al -3.02 0.87 8.31; N 4.49 -0.01 7.74; Al 3.00 0.88 8.41; Al -1.53 3.48 8.40; Al 1.48 3.48 8.41; Mo -2.27 -3.91 -8.20; Mo -4.55 0.00 -8.20; Al -4.52 -1.74 8.40; Si 4.47 2.61 -8.22; Si -4.53 -2.60 -8.22; Al 4.50 3.48 8.36; N 6.01 2.62 7.72; N -0.04 0.88 10.28; N -1.51 -1.72 10.22; Si 1.09 0.65 -10.47; Si -1.15 -0.65 -10.47; N 1.49 -1.75 10.33; Mo -1.17 1.96 -10.39; N -3.02 0.87 10.17; Mo 1.11 -1.95 -10.43; N 3.01 0.89 10.29; N -1.53 3.46 10.28; N 1.48 3.48 10.30; Al -1.56 0.00 10.89; Si 1.10 3.28 -10.47; Si -3.44 0.65 -10.47; Si -1.16 -3.27 -10.51; Si 3.38 -0.64 -10.53; Al 1.49 0.02 11.00; Mo 3.36 1.97 -10.46; Mo -3.41 -1.95 -10.46; Al -0.06 -2.64 10.95; Al -0.02 2.61 11.00; Mo -6.79 -3.91 -8.18; N -4.50 -1.74 10.29; Al -2.96 -2.61 10.95; Al 3.02 2.66 10.95; Al 3.03 -2.62 10.99; N 4.52 3.48 10.21; Al 4.54 0.02 10.93; Si 5.61 3.28 -10.47; Si -5.68 -3.26 -10.47; Mo -0.03 0.02 -12.58; Al 5.99 2.57 10.88; Si -2.26 1.33 -12.63; Si -0.08 2.59 -12.64; Si 2.23 1.31 -12.72; Si -0.02 -2.60 -12.73; Si -2.27 -1.30 -12.74; Si 2.19 -1.33 -12.80; Mo -2.28 -3.92 -12.70; Mo -4.53 0.01 -12.73; Si -4.54 -2.60 -12.72; Si 4.48 2.63 -12.74; Mo -6.79 -3.92 -12.59"}, "run_times": ["relaxations with the learned potential PET-MAD, which propose the guest's sites, 4 runs (81 to 153 atoms): 134 to 439 s each on 16 vCPUs (AMD EPYC, Intel Xeon).", "r²SCAN relaxation, 21 runs (81 to 154 atoms): 51 to 894 s each on 8 vCPUs (AMD EPYC, Intel Xeon).", "r²SCAN single point, with a search for lower electronic states, in the DFT code, 5 runs (81 to 82 atoms): 231 to 462 s each on 8 vCPUs (AMD EPYC).", "PBEsol stresses of the perfect crystal, for its lattice, in the DFT code (3 atoms): 20 s on 16 vCPUs (AMD EPYC).", "PBEsol single point, with a search for lower electronic states, in the DFT code, 4 runs (81 to 82 atoms): 141 to 208 s each on 8 vCPUs (AMD EPYC, Intel Xeon).", "RPBE stresses of the perfect crystal, for its lattice, in the DFT code (3 atoms): 19 s on 16 vCPUs (AMD EPYC).", "RPBE single point, with a search for lower electronic states, in the DFT code, 4 runs (81 to 82 atoms): 186 to 212 s each on 8 vCPUs (AMD EPYC, Intel Xeon).", "r²SCAN single point, with a search for lower electronic states, in the DFT code, 10 runs (153 to 154 atoms): 39 to 153 s each on one H200.", "PBEsol single point, with a search for lower electronic states, in the DFT code, 5 runs (153 to 154 atoms): 19 to 56 s each on one H200.", "RPBE single point, with a search for lower electronic states, in the DFT code, 5 runs (153 to 154 atoms): 20 to 67 s each on one H200.", "r²SCAN relaxation, 14 runs (153 to 154 atoms): 26 to 62 s each on one H200.", "r²SCAN relaxation (154 atoms): 1,043 s on 16 vCPUs (Intel Xeon).", "r²SCAN relaxation, 5 runs (153 to 433 atoms): 17 to 63 s each on one H100.", "r²SCAN single point, with a search for lower electronic states, in the DFT code, 5 runs (153 to 433 atoms): 51 to 125 s each on one H100.", "PBEsol single point, with a search for lower electronic states, in the DFT code, 5 runs (153 to 433 atoms): 25 to 72 s each on one H100.", "RPBE single point, with a search for lower electronic states, in the DFT code, 5 runs (153 to 433 atoms): 22 to 99 s each on one H100.", "rev-vdW-DF2 stresses of the perfect crystal, for its lattice, in the DFT code (3 atoms): 36 s on 16 vCPUs (Intel Xeon).", "rev-vdW-DF2 single point, with a search for lower electronic states, in the DFT code, 2 runs (81 to 82 atoms): 119 to 213 s each on 8 vCPUs (AMD EPYC, Intel Xeon).", "rev-vdW-DF2 single point, with a search for lower electronic states, in the DFT code, 3 runs (432 to 433 atoms): 28 to 34 s each on one H100."]}